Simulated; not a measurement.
{"formula": "Y4AuTe2S", "space_group": "P2/m", "property": "relaxed structure and formation energy", "method": {"name": "r²SCAN+rVV10", "program": "our DFT code"}, "notes": ["A learned potential took the relaxation's first steps, and DFT finished it. No distortion of lower symmetry was looked for, except any that an order of spins or orbitals brings, so the crystal may be unstable against one.", "The values with spin–orbit coupling rest on a further run, with no atom moved. All the others leave it out. In our tests on six compounds, our DFT code and VASP differed by 0.01 eV per atom on average in the coupling's effect on the formation energy.", "The hull is built from a list of measured and predicted phases of these elements, in the same method. Most of those were relaxed by a learned potential and then loosely by DFT, which in a few left the potential's cell as it was.", "In our tests the cohesive energies of 22 transition metals missed by 0.4 eV per atom on average, and a compound carries its elements' errors in proportion.", "The states at the Fermi level are averaged over about 0.1 eV.", "A label such as Y1 counts that element's sites, in the structure's order.", "Our list of phases has no other structure of this formula, so none was compared."], "structure": {"cell": {"a": 7.348, "b": 4.08, "c": 7.397, "beta": 108.26}, "sites": [["Y", "2m", 0.2643, 0, 0.7824], ["Y", "2n", 0.2388, 0.5, 0.221], ["Au", "1a", 0, 0, 0], ["Te", "1f", 0, 0.5, 0.5], ["Te", "1g", 0.5, 0, 0.5], ["S", "1e", 0.5, 0.5, 0]], "relaxed_in": "r²SCAN+rVV10", "before_relaxation": {"source": "a calculated one from the Alexandria database", "space_group": "P2/m", "cell": {"a": 7.4, "b": 4.112, "c": 7.425, "beta": 108.36}, "sites": [["Y", "2m", 0.2682, 0, 0.7826], ["Y", "2n", 0.2426, 0.5, 0.2227], ["Au", "1a", 0, 0, 0], ["Te", "1f", 0, 0.5, 0.5], ["Te", "1g", 0.5, 0, 0.5], ["S", "1e", 0.5, 0.5, 0]]}}, "values": {"formation_energy_eV_per_atom": -1.581, "energy_above_hull_meV_per_atom": 48, "cohesive_energy_eV_per_atom": 5.24, "band_gap_eV": 0.0, "states_at_fermi_level_per_eV_per_atom": 0.55, "unenhanced_sommerfeld_coefficient_mJ_per_K2_per_mol_of_atoms": 1.3, "density_g_per_cm3": 6.62, "volume_Å3_per_atom": 26.32, "magnetic_order": "none", "formation_energy_with_spin_orbit_eV_per_atom": -1.595, "band_gap_with_spin_orbit_eV": 0.0, "states_at_fermi_level_with_spin_orbit_per_eV_per_atom": 0.53, "dimensions_of_bonding": 3, "is_polar": false, "nearest_neighbours_Å": {"Y–S": 2.83, "Y–Au": 2.85, "Y–Te": 3.1}, "neighbours": {"Y1": "2 S at 2.83 Å, 1 Au at 2.88 Å and 3 Te (1 at 3.10 and 2 at 3.12 Å)", "Y2": "2 Au at 2.85 Å, 1 S at 2.88 Å and 3 Te at 3.10 Å", "Au": "6 Y (4 at 2.85 and 2 at 2.88 Å) [octahedron, angles 85 to 95°]", "Te1": "6 Y (2 at 3.10 and 4 at 3.12 Å)", "Te2": "6 Y at 3.10 Å", "S": "6 Y (4 at 2.83 and 2 at 2.88 Å)"}, "shortest_distances_of_other_pairs_Å": {"Y–Y": 3.89}, "lowest_mixture_of_other_formulas": [{"formula": "Y2TeS", "space_group": "P6_3/mmc", "share_of_atoms": 0.5, "formation_energy_eV_per_atom": -1.982, "structure_is_by_analogy": true}, {"formula": "Y6AuTe5", "space_group": "C2/m", "share_of_atoms": 0.3, "formation_energy_eV_per_atom": -1.502, "structure_is_from": "Alexandria"}, {"formula": "YAu", "space_group": "Cmcm", "share_of_atoms": 0.2, "formation_energy_eV_per_atom": -0.939, "structure_is_from": "the Materials Project"}], "energy_above_that_mixture_meV_per_atom": 48}, "notes_on_the_results": {"notes": ["Through its 3 Te and 2 S, Y1 shares edges with 8 Y, and corners with 9 Y (Y–S/Te–Y 85 to 180°). Through its 3 Te and 1 S, Y2 shares edges with 5 Y, and corners with 10 Y (Y–S/Te–Y 82 to 180°). That count leaves out Au.", "The formation energy is relative to hcp Y (ferromagnetic in r²SCAN+rVV10, unlike the real metal; the moments lower that metal by about 40 meV per Y atom), fcc Au, trigonal Te and orthorhombic S₈.", "No lower state came from starting with parallel or opposed spins."], "on_the_method": {"known_error": "On compounds with a large volume per atom in our tests, it missed measured formation enthalpies by 0.06 eV per atom and volumes by 1.7% on average. Its competing phases and elements may have used any of our builds. Put on one zero, their energies agreed within 0.13 meV per atom in nine of ten, but about one magnetic run in fifty ended in another state."}}, "run_times": {"relaxation_and_ground_state": ["The learned potential PET-MAD, first guess at the structure, which DFT may not use (8 atoms): 11 s on 4 vCPUs (Intel Xeon).", "Our DFT code, r²SCAN+rVV10 single point, 2 runs (8 atoms): 12 s (144 k-points, light settings) and 24 s (48 k-points, spin-polarised) on 4 vCPUs (AMD EPYC).", "Our DFT code, r²SCAN+rVV10 single point, 9 runs: from 6 s (8 atoms, 144 k-points, spin-polarised, light settings) to 20 s (16 atoms, 72 k-points, spin-polarised, light settings) on 16 vCPUs (AMD EPYC), summing to 1.7 min.", "Our DFT code, r²SCAN+rVV10 relaxation (8 atoms, 180 k-points, 5 steps): 13 s on 16 vCPUs (AMD EPYC).", "Our DFT code, r²SCAN+rVV10 single point with band energies (8 atoms, 240 k-points, bands at 299 k-points): 16 s on 16 vCPUs (AMD EPYC).", "Our DFT code, r²SCAN+rVV10 single point with density of states (8 atoms, 96 k-points, 768-point k-mesh for the density of states): 9 s on 16 vCPUs (AMD EPYC).", "Our DFT code, r²SCAN+rVV10+SOC single point with density of states (8 atoms, 96 k-points, 768-point k-mesh for the density of states): 28 s on 16 vCPUs (AMD EPYC).", "Together these used 48 vCPU-minutes."]}}